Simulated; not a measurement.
{"formula": "BaPdInSn2", "space_group": "I4mm", "property": "optical response and colour of a metal", "method": {"name": "r²SCAN", "program": "dft", "known_error": "In our tests on 21 metals, its reflectance near 633 nm missed the measured one by 4 percentage points in the median, but by 19 to 28 in copper, TiN and AuAl₂, and in an earlier test by 38 in VN."}, "notes": ["The spectrum is that of independent particles, without local fields or spin–orbit coupling. The free electrons' damping isn't calculated, but taken as 0.1 eV. The transitions between bands are smeared by 0.1 eV, and their lifetimes, which would smooth peaks and dips, are left out.", "A reflectance is a flat surface's at normal incidence, and the colour is that of its mirror reflection in daylight. They and ε are means over polarisations. The film is free-standing and has that mean ε, and the sunlight is AM1.5G. The sphere is far smaller than the wavelength, and a value for a range is a mean over photon energy.", "The lowest plasmon is taken as the first energy at which ε₁ rises through zero with an ε₂ under 2, or under 5 if that zero is sharp. The strongest peak of energy loss can lie far higher. Over 8 eV ε₁ often grazes zero, so the plasmon can be many eV wide, and another zero could have counted. Its energy hasn't been tested against measurement."], "values": {"unscreened_plasma_energy_of_free_electrons_eV": 4.0, "polarisation_of_plasmon_and_onset": "none, as they are those of the mean ε", "lowest_plasmon_eV": 11.29, "interband_onset_eV": null, "reflectance_percent": {"450 nm": 50, "550 nm": 52, "633 nm": 53, "650 nm": 54}, "permittivity_at_633_nm": {"ε1": -3.2, "ε2": 12}, "interband_ε2": {"0.5 eV": 114, "0.75 eV": 78, "1 eV": 35, "1.25 eV": 21, "1.5 eV": 16, "2 eV": 12, "3 eV": 12, "5 eV": 5.7}, "plasmonic_quality_−ε1/ε2_at_633_nm": 0.27, "colour_CIELAB": {"L*": 77, "a*": 0, "b*": 2, "C*": 2}, "sunlight_absorbed_by_an_opaque_piece_percent": 37, "daylight_through_a_10_nm_film_percent": 33, "width_of_hyperbolic_range_eV": 0.0, "absorption_of_a_small_sphere_in_water_um2_per_um3": {"400 to 700 nm": 20, "700 to 1350 nm": 5.3}, "mean_interband_ε2_from_800_to_2500_nm": 49}, "structure": {"cell": {"a": 4.901, "c": 11.351}, "sites": [["Ba", "2a", 0, 0, 0], ["Pd", "2a", 0, 0, 0.3531], ["In", "2a", 0, 0, 0.5892], ["Sn", "4b", 0, 0.5, 0.2527]], "relaxed_in": "r²SCAN", "starting_structure": "a calculated one from the Open Quantum Materials Database"}, "ground_state": {"method": "r²SCAN", "program": "dft", "energy_above_hull_meV_per_atom": 9, "magnetic_order": "none"}, "notes_on_the_results": {"notes": ["The free electrons' plasma energy is 4.00 eV (4.0 across c and 4.1 along c). With the transitions between bands, the lowest plasmon lies at 11.29 eV, where the mean ε₁ rises through zero and ε₂, with the free electrons' part, is 0.69.", "Up to 8 eV, the mean ε₂ of the transitions between bands has a local peak of 119 at 0.4 eV. It is already over 1 at 0.3 eV, the lowest energy that is looked at, so no onset is given. A clear window, in which it stays under 1 just above the plasmon, is looked for only where the plasmon lies under 5 eV.", "At 633 nm, by axis, ε is −6.9 + 12i across c and 4.3 + 11i along c. Depending on the polarisation, it reflects 60% across c and 39% along c, a contrast of 21 points.", "The absorption of a small sphere of it in water has no strong, clear peak between 0.5 and 5 eV, but rises to 90 μm² per μm³ by 5 eV. The sphere's plasmon needs ε₁ near −3.5 and a small ε₂.", "From 1.80 eV to 3.04 eV, ε₁ is negative for one polarisation and positive for another, and that is the widest of several such stretches. But to count as hyperbolic it has to be larger in size than ε₂ in both, and no such range is 0.05 eV wide. Within that stretch it comes nearest at 2.04 eV, where ε is −6.1 + 12i across c and 5.5 + 12i along c."]}, "run_times": {"this_property": ["r²SCAN single point with independent-particle optics (5 atoms, 512 k-points, 48 empty bands, k·p interpolation between the k-points): 15 min on 4 vCPUs (AMD EPYC)."]}}